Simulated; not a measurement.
{"material": "amorphous Si₅₅H₃₇N₈ at 1.890 g/cm³", "nominal_atomic_percent": {"H": 37.0, "N": 8.0, "Si": 55.0}, "how_its_cells_were_made": "Learned potentials (NEPs) cooled 6 melts of about 137 atoms (starting temperature 2400 to 2700 K) at 5.5 to 96 K/ps, at the stated density. Of several coolings of each, the amorphous one of lowest energy was annealed by the learned potential PET-MAD. The amorphous ones were 5 from NEP89 and 1 from the NEP fitted to PBEsol. VASP, in r²SCAN+rVV10 without spin, then relaxed each glass's atoms at 0 K. Springs hindered gas molecules from forming while it was hot. The density is an input. So fast a quench leaves far more dangling bonds than a real film has, and the composition may really crystallise or unmix.", "cells": 6, "density": {"method": "It's an input.", "g_per_cm3": 1.89}, "pressure": {"method": "The static pressure at that density, in r²SCAN+rVV10 by our DFT code.", "known_error": "It was within 1.5 GPa of VASP's in 19 films. It depends on the quench, and isn't a prediction of a deposited film's stress.", "gpa": 0.7}, "thermal_conductivity": {"method": "Calculated by the harmonic theory of Allen and Feldman, in r²SCAN+rVV10 without spin, by our plane-wave PAW DFT code. That relaxed each cell's atoms again at its volume, to 0.003 eV/Å, and found its force constants by perturbation theory, at 500 eV and the k-point (¼, ¼, ¼). They were interpolated to 4×4×4 wavevectors, with the long-ranged forces of the Born charges. Those forces are left out in cells 1, 2, 4 and 6, where the filled and empty levels at that k-point, which may be a defect's, lie within 0.5 eV, and the levels there are smeared by 0.05 eV. A mode's diffusivity sums its couplings to the others by the heat flux, and we gave that sum's delta function a Gaussian's standard deviation of 1.1 to 1.2 meV, which is four spacings of the lower half of the modes. The modes have Bose–Einstein statistics, and the structure is frozen at every temperature. Anharmonicity, the long free paths of sound waves, any electrons' heat and a film's interfaces are left out.", "known_error": "It failed its check, and can read far too low. For 17 films of silicon nitride, silicon and carbon at room temperature, it gave a median 0.7 of the measured value, and 0.4 to 1.0 for eight in ten. It told them apart no better than one constant does. Hydrogenated silicon came out at a third of the measured value, and a bulk diamond-like carbon at under a tenth. Three carbon films read 0.8 to 1.5 at room temperature, and 0.4 to 0.9 at 100 K.", "numerical_tests": "In tests on ten networks' cells, more k-points moved the value at 300 K by 1% or less, and the Born charges' forces by up to 3%. Twice the atoms raised silicon's by 11%. VASP's force constants, with our own sum, agreed within about 1% in one cell.", "at_300_k_w_per_m_k": 0.474, "its_standard_error_over_the_cells": 0.003, "by_cell_at_300_k_w_per_m_k": {"1": 0.468, "2": 0.483, "3": 0.478, "4": 0.467, "5": 0.469, "6": 0.478}, "thermal_diffusivity_at_300_k_mm2_per_s": 0.281, "by_temperature_w_per_m_k": {"100 K": 0.296, "150 K": 0.375, "200 K": 0.423, "250 K": 0.454, "300 K": 0.474, "400 K": 0.497, "500 K": 0.51, "600 K": 0.518}}, "minimum_thermal_conductivity": {"method": "Cahill and Pohl's formula, for comparison, with the speeds of sound from Voigt's averages of VASP's r²SCAN+rVV10 elastic constants. For those a learned potential proposed how the ions follow a strain.", "known_error": "For 17 films, the value at 300 K was a median 0.75 of the measured one, and 0.55 to 1.5 for eight in ten. It told them apart no better than one constant does.", "longitudinal_and_transverse_speeds_km_per_s": [6.15, 3.53], "at_300_k_w_per_m_k": 1.0, "at_high_temperature_w_per_m_k": 1.2}, "thermodynamics": {"method": "Our harmonic sums over the same r²SCAN+rVV10 modes of our DFT code, at constant volume.", "known_error": "They weren't checked against measurements. They leave out anharmonicity, expansion, the glass transition and the configurational entropy.", "heat_capacity_j_per_g_k": {"100 K": 0.335, "150 K": 0.518, "200 K": 0.672, "250 K": 0.795, "300 K": 0.891, "400 K": 1.03, "500 K": 1.11, "600 K": 1.17}, "vibrational_entropy_at_300_k_j_per_k_and_mole_of_atoms": 14.8, "zero_point_energy_mev_per_atom": 126.0}, "vibrations": {"method": "Our sums over the same harmonic r²SCAN+rVV10 modes and Allen–Feldman diffusivities of our DFT code, with the cells pooled. A participation ratio is 1 where all atoms share a mode's energy equally.", "known_error": "They weren't checked against measurements. In four cells of various glasses, VASP's wavenumbers agreed within about 5 cm⁻¹ (root mean square). So small a cell describes the lowest band poorly, and overstates a localised mode's participation ratio.", "columns": ["per cent of the modes", "their mean diffusivity in mm²/s", "per cent of the conductivity at 300 K", "their mean participation ratio at Γ", "per cent of the infrared intensity at Γ, by the Born charges of cells 3 and 5"], "by_wavenumber_per_cm": {"0 to 200": [21.8, 0.532, 66.2, 0.34, 1.2], "200 to 400": [19.6, 0.241, 23.6, 0.29, 3.1], "400 to 600": [22.8, 0.092, 8.3, 0.19, 9.9], "600 to 800": [13.5, 0.047, 1.7, 0.06, 30.4], "800 to 1000": [8.4, 0.023, 0.3, 0.05, 33.8], "1000 to 1200": [0.9, 0.001, 0.0, 0.02, 1.6], "1200 to 1400": [0.2, 0.0, 0.0, 0.01, 0.3], "1400 to 1600": [0.6, 0.002, 0.0, 0.02, 0.3], "1800 to 2000": [0.2, 0.0, 0.0, 0.01, 0.2], "2000 to 2200": [7.3, 0.004, 0.0, 0.01, 12.9], "2200 to 2400": [3.1, 0.002, 0.0, 0.01, 4.5], "3200 to 3400": [0.3, 0.0, 0.0, 0.01, 0.6], "3400 to 3600": [1.1, 0.0, 0.0, 0.01, 1.0], "3600 to 3800": [0.3, 0.0, 0.0, 0.02, 0.1]}}, "run_times": ["r²SCAN+rVV10 relaxation, perturbation theory and Allen–Feldman sums in our DFT code, 4 runs (137 to 138 atoms): 1,956 to 2,435 s each on 16 vCPUs (AMD EPYC).", "r²SCAN+rVV10 relaxation, perturbation theory with a field and Allen–Feldman sums in our DFT code, 2 runs (134 to 138 atoms): 1,958 to 2,018 s each on 16 vCPUs (AMD EPYC)."]}